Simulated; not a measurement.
{"formula": "ScRuAl", "space_group": "I4mm", "property": "optical response and colour of a metal", "method": {"name": "r²SCAN", "program": "dft", "known_error": "In our tests on 21 metals, its reflectance near 633 nm missed the measured one by 4 percentage points in the median, but by 19 to 28 in copper, TiN and AuAl₂, and in an earlier test by 38 in VN."}, "notes": ["The spectrum is that of independent particles, without local fields or spin–orbit coupling. The free electrons' damping isn't calculated, but taken as 0.1 eV. The transitions between bands are smeared by 0.1 eV, and their lifetimes, which would smooth peaks and dips, are left out.", "A reflectance is a flat surface's at normal incidence, and the colour is that of its mirror reflection in daylight. They and ε are means over polarisations. The film is free-standing and has that mean ε, and the sunlight is AM1.5G. The sphere is far smaller than the wavelength, and a value for a range is a mean over photon energy. The dip is the lowest clear local minimum from 390 to 750 nm, and its place is only rough."], "caution": "Some of these results are doubtful; see the notes after them.", "structure": {"cell": {"a": 3.202, "c": 9.572}, "sites": [["Sc", "2a", 0, 0, 0], ["Ru", "2a", 0, 0, 0.3328], ["Al", "2a", 0, 0, 0.7034]], "relaxed_in": "r²SCAN", "starting_structure": "a calculated one from the Open Quantum Materials Database"}, "values": {"unscreened_plasma_energy_of_free_electrons_eV": null, "polarisation_of_plasmon_and_onset": "none, as they are those of the mean ε", "lowest_plasmon_eV": null, "interband_onset_eV": 0.47, "reflectance_percent": {"450 nm": 44, "550 nm": 49, "633 nm": 48, "650 nm": 48}, "permittivity_at_633_nm": {"ε1": 12, "ε2": 19}, "dip_in_reflectance": {"wavelength_nm": 420, "reflectance_percent": 42}, "interband_ε2": {"0.5 eV": 1.8, "0.75 eV": 11, "1 eV": 24, "1.25 eV": 35, "1.5 eV": 29, "2 eV": 20, "3 eV": 13, "5 eV": 8.4}, "colour_CIELAB": {"L*": 75, "a*": 0, "b*": 5, "C*": 5}, "sunlight_absorbed_by_an_opaque_piece_percent": 49, "daylight_through_a_10_nm_film_percent": 23, "width_of_hyperbolic_range_eV": 0.0, "absorption_of_a_small_sphere_in_water_um2_per_um3": {"400 to 700 nm": 11, "700 to 1350 nm": 3.3}, "mean_interband_ε2_from_800_to_2500_nm": 22}, "ground_state": {"method": "r²SCAN", "program": "dft", "energy_above_hull_meV_per_atom": 3, "magnetic_order": "none"}, "notes_on_the_results": {"notes": ["In this method it is a semimetal, whose few free carriers depend on how the Fermi level is smeared. Their plasma energy comes out about 0.7 eV (0.6 across c and 0.8 along c), which is too rough to count as a value, and the plasmon gets none either.", "Up to 8 eV, the mean ε₂ of the transitions between bands has local peaks of 41 at 1.3 eV, 20 at 3.8 eV, 11 at 5.6 eV and 6.8 at 7.4 eV. It first reaches 1 at 0.47 eV.", "At 633 nm, depending on the polarisation, it reflects 50% across c and 43% along c, a contrast of 8 points by the unrounded values.", "The absorption of a small sphere of it in water has no strong, clear peak between 0.5 and 5 eV, but rises to 63 μm² per μm³ by 5 eV. The sphere's plasmon needs ε₁ near −3.5 and a small ε₂.", "From 1.43 eV to 1.80 eV, ε₁ is negative for one polarisation and positive for another, and that is the widest of several such stretches. But to count as hyperbolic it has to be larger in size than ε₂ in both, and no such range is 0.05 eV wide. Within that stretch it comes nearest at 1.64 eV, where ε is 14 + 20i across c and −7.2 + 22i along c.", "The remaining notes are on the crystal's structure and ground state.", "The ground state's bands, in r²SCAN, touch or overlap only slightly, and that functional can close a real gap."]}, "run_times": {"this_property": ["r²SCAN single point with independent-particle optics (3 atoms, 1,200 k-points, 300-point k-mesh for the optics, 41 bands, k·p interpolation between the k-points): 24 s on 4 vCPUs (AMD EPYC)."]}}